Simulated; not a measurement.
{"formula": "Sr2Sb2O2Se3", "space_group": "C2/m", "property": "large polarons", "method": {"name": "r²SCAN, by Fröhlich's model and Feynman's solution of it, from the band masses, the Born charges and the vibrations at Γ", "program": "dft", "known_error": "In our tests on six simple semiconductors and halides, the electrons' coupling lay within 20% of the value that follows from measurements in five (listed by Devreese, arXiv:cond-mat/0004497) and was half of it in CuCl (whose measured phonon we took from memory), and holes, edges of d or f bands and compounds of Pb, Bi or Po weren't tested."}, "notes": ["The values leave out spin–orbit coupling.", "The remaining notes are on the crystal's structure and ground state.", "A measured crystal that otherwise matches it is reported with a distortion to a lower symmetry, which the calculated one lacks."], "caution": "Some of these results are doubtful; see the notes after them.", "values": {"electron_frohlich_coupling": null, "electron_polaron_binding_meV": null, "electron_polaron_mass_m_e": null, "hole_frohlich_coupling": null, "hole_polaron_binding_meV": null, "hole_polaron_mass_m_e": null, "mean_longitudinal_polar_phonon_meV": null}, "structure": {"cell": {"a": 13.394, "b": 4.036, "c": 9.561, "beta": 123.43}, "sites": [["Sr", "4i", 0.1021, 0, 0.3938], ["Sb", "4i", 0.3082, 0, 0.8553], ["O", "4i", 0.3137, 0, 0.6547], ["Se", "2a", 0, 0, 0], ["Se", "4i", 0.3686, 0, 0.2966]], "relaxed_in": "r²SCAN", "starting_structure": "a calculated one from the Alexandria database"}, "ground_state": {"method": "r²SCAN", "program": "dft", "energy_above_hull_meV_per_atom": 0, "magnetic_order": "none"}, "notes_on_the_results": {"notes": ["A vibration at Γ is imaginary, at 20i cm⁻¹, so the crystal would distort. That vibration's kinetic energy is 50% Se and 50% Sb. The model can't be solved with that vibration. ε∞, which doesn't depend on the vibrations, is 9.79.", "The remaining notes are on the crystal's structure and ground state.", "Without spin–orbit coupling, a narrow gap in r²SCAN of a compound of Sb, Te, Hg or Tl can be too wide as well as too narrow."]}, "run_times": {"this_property": ["r²SCAN DFPT Γ-point phonons, permittivity and Born charges with their ground state (9 atoms, 108 k-points, 375-point k-mesh for the density and further k-points of its own for the field's response): 7.3 min on 16 vCPUs (Intel Xeon).", "r²SCAN DFPT Γ-point phonons with their ground state (9 atoms, 432 k-points): 4.2 min on 16 vCPUs (Intel Xeon).", "r²SCAN single point with band energies, 2 runs (9 atoms, 108 k-points, bands at 105 k-points): 11 to 18 s each on 16 vCPUs (Intel Xeon).", "r²SCAN single point with band energies, 5 runs (9 atoms, 108 k-points): from 17 s (bands at 10 k-points) to 25 s (bands at 35 k-points) on 4 vCPUs (Intel Xeon), summing to 1.8 min.", "Together these used 3.3 vCPU-hours."]}}